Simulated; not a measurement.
{"formula": "SrAu7In2Si2", "space_group": "C2/m", "property": "electric field gradients and quadrupole couplings", "method": {"name": "r²SCAN", "program": "dft", "known_error": "These runs use's own PAW data, which differ from the ground state's."}, "notes": ["The gradients are for atoms at rest. Vzz is the tensor's principal value of largest size. A coupling is the size of eQVzz/h, for the isotope's tabulated quadrupole moment Q (Stone, IAEA, INDC(NDS)-0833, 2021). A site's number counts its element's sites in the structure's order.", "Spin–orbit coupling is left out, which can move the gradients at and beside Au and In. In our tests it moved some heavy elements' by next to nothing, and Bi's in Bi₂Se₃ by over half."], "caution": "Some of these results are doubtful; see the notes after them.", "values": {"sites": {"Sr": {"Vzz_1e21_V_per_m2": -2.91, "asymmetry": 0.07, "isotope": "87Sr", "quadrupole_coupling_size_MHz": 21.5, "highest_NQR_line_MHz": 3.58}, "Au1": {"Vzz_1e21_V_per_m2": -31.3, "asymmetry": 0.69, "Vzz_axis": "towards a neighbouring Si", "isotope": "197Au", "quadrupole_coupling_size_MHz": 414, "highest_NQR_line_MHz": 223}, "Au2": {"Vzz_1e21_V_per_m2": -19.9, "asymmetry": 0.86, "Vzz_axis": "at 28° to its shortest bond (to Si)", "isotope": "197Au", "quadrupole_coupling_size_MHz": 264, "highest_NQR_line_MHz": 147}, "Au3": {"Vzz_1e21_V_per_m2": -26.2, "asymmetry": 0.24, "Vzz_axis": "towards a neighbouring Si", "isotope": "197Au", "quadrupole_coupling_size_MHz": 347, "highest_NQR_line_MHz": 175}, "In": {"Vzz_1e21_V_per_m2": -15.9, "asymmetry": 0.06, "isotope": "115In", "quadrupole_coupling_size_MHz": 297, "highest_NQR_line_MHz": 49.6}, "Si": {"Vzz_1e21_V_per_m2": 2.14, "asymmetry": 0.27}}}, "structure": {"cell": {"a": 6.848, "b": 6.972, "c": 11.023, "beta": 100.04}, "sites": [["Sr", "2a", 0, 0, 0], ["Au", "2b", 0, 0.5, 0], ["Au", "4i", 0.3628, 0, 0.5799], ["Au", "8j", 0.1152, 0.2977, 0.7793], ["In", "4i", 0.1061, 0, 0.3679], ["Si", "4i", 0.295, 0, 0.7942]], "relaxed_in": "r²SCAN", "starting_structure": "a calculated one from the Alexandria database"}, "ground_state": {"method": "r²SCAN", "program": "dft", "energy_above_hull_meV_per_atom": 82, "magnetic_order": "none"}, "notes_on_the_results": {"notes": ["By Löwdin's projections in the DFT code, Au1's d orbitals hold 9.66 electrons, and dxy + dx²−y² − (dxz + dyz)/2 − dz² is +0.14, with z along the axis of Vzz; Au2's d orbitals hold 9.69 electrons, and dxy + dx²−y² − (dxz + dyz)/2 − dz² is +0.10, with z along the axis of Vzz; Au3's d orbitals hold 9.64 electrons, and dxy + dx²−y² − (dxz + dyz)/2 − dz² is +0.11, with z along the axis of Vzz. These counts move charge from anions to cations, so they compare only between sites with like neighbours, and to about 0.03 electron. A positive imbalance makes Vzz more positive, but uneven p orbitals, which aren't counted, often outweigh it.", "The gradient at Au1, Au2 and Au3 is less sure than the known error says. Those of linear gold(I) were 11 to 38% too small, and those of square-planar gold(III) up to 1.9 mm/s off, most of all where the measured one is near zero.", "At Sr, In and Si, a coarser mesh of k-points may change the gradient by up to a quarter, or by 0.04 × 10²¹ V/m² where it is small.", "Where the asymmetry is near 1, Vzz's sign and axis say little."]}, "run_times": {"this_property": ["r²SCAN single point with electric field gradients (12 atoms, 768 k-points): 59 s on 16 vCPUs (Intel Xeon).", "r²SCAN single point with electric field gradients on a coarser k-mesh as a check (12 atoms, 384 k-points): 98 s on 4 vCPUs (Intel Xeon).", "r²SCAN single point (12 atoms, 384 k-points): 21 s on 16 vCPUs (AMD EPYC).", "Together these used 28 vCPU-minutes."]}}